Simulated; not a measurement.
{"material": "YC₂ on Ge(001)", "family": "metallic compounds on silicon and germanium", "design": {"semiconductor": "Ge", "face": "(001)", "contact": "YC2"}, "name": "YC₂ on Ge(001)", "semiconductor": "Ge", "semiconductor_face": "(001)", "contact": "YC2", "contact_structure": "relaxed from COD 1532420", "contact_space_group": "I4/mmm", "spin": "none, so any magnetic order is left out", "terminating_element": null, "segregated_element": null, "method": "Periodic cells of alternating semiconductor and contact, each with two interfaces and its own orientation of the contact, which takes the strain. The learned potential PET-MAD chose each cell's endings and arrangement. Our DFT code then relaxed all but the semiconductor's middle in r²SCAN (PAW, 480 eV). A barrier joins r²SCAN's Fermi level to the bulk's HSE06 band edges through the electrostatic potential in that middle, with spin–orbit coupling in the valence edge. It and the interface energy are means of the cell's two interfaces. The interface energy is against the bulk semiconductor and the strained contact, whose strain energy is the learned potential's, at the chemical potentials given, which are in the middle of any range that is left free, and against the pure element for any added atoms. That with no reservoir has each cell at the potentials that favour it least, of those that the two crystals allow. A relaxation has settled once its forces are under 0.12 eV/Å and the next step promises under 0.03 eV, or once they are under 0.35 eV/Å and two steps have gained under 0.03 eV.", "check_against_measurements": {"summary": "This method failed its comparison with measurements on such contacts. Against published barriers of 12 compound contacts on Si and Ge, half of them sputtered nitrides and most with one reading, it was 0.30 eV off (root mean square). The difference between two contacts was 0.36 eV off, which is worse than the 0.26 eV of predicting none, and had the right sign in only 7 of 18 pairs that differ by 0.2 eV or more. Three of the nitrides, including the worst miss, had an amorphous layer at the interface, which the calculation lacks, but it fails without them too. SiGe and interface energies are unchecked. So these values are this method's, and aren't known to be a real contact's.", "properties": {}}, "known_limit": "In the comparison with measurements, six of the seven contacts on Ge whose electron barriers were calculated under 0.35 eV measure 0.49 to 0.60 eV. So a low calculated electron barrier on Ge, or a high one for holes, is probably not a real contact's.", "notes": ["with one cell, the barrier is that of the arrangement found, and another search could give a different one", "every interface is clean and at 0 K; the search lets the outer 3 to 4 Å of each crystal mix, which for a reactive metal can take up most or all of the contact, as that may be only 11 Å thick", "the search is short and can miss the lowest arrangement, and the barriers have no image lowering or band bending", "the k-mesh is shifted to leave out the zone's centre, so states at a band's very edge aren't sampled; a negative barrier means that the Fermi level lies in the band, and its size is rough", "VASP supplied the band edges' small steps from the k-mesh to the true extrema, and the spin–orbit shift"], "caution": "Some of these results are doubtful; see the notes after them.", "electron_barrier_eV": 0.69, "hole_barrier_eV": -0.03, "hse06_band_gap_eV": 0.65, "interface_energy_J_per_m2": 0.41, "interface_energy_with_no_reservoir_J_per_m2": 1.0, "values_are": "means over the cells", "cells_without_a_result": 0, "barrier_standard_error_eV": 0.23, "barrier_standard_error_is": "from the difference between a cell's two interfaces", "chemical_potentials_against_the_elements_eV": {"Ge": 0.0, "Y": -0.67, "C": -0.34}, "cells": [{"contact_face": "(001)", "contact_strains_percent": [-2.4, -2.4], "area_angstrom2": 64.4, "formula": "C42Ge68Y28", "electron_barrier_eV": 0.69, "hole_barrier_eV": -0.03, "interface_energy_J_per_m2": 0.41, "rough_electron_barriers_at_the_semiconductors_upper_and_lower_faces_from_the_field_in_its_middle_eV": [0.46, 0.91], "k_mesh": [4, 4, 1], "largest_force_eV_per_angstrom": 0.101, "relaxation_settled": true, "thickest_mixed_layer_angstrom": 1.1, "contact_atoms": 70, "contact_atoms_over_3.6_angstrom_from_the_semiconductors": 47, "structure_from_the_learned_potential": {"lattice_angstrom": [[8.027, 0.0, 0.0], [0.0, 8.027, 0.0], [2.389, 2.297, 40.02]], "species": ["Y", "Y", "Y", "Y", "Y", "C", "C", "C", "C", "C", "C", "Y", "Y", "Y", "Y", "Y", "C", "C", "C", "Ge", "Ge", "Ge", "Ge", "Y", "Ge", "Ge", "Ge", "Ge", "Ge", "Ge", "Ge", "Ge", "Ge", "Ge", "Ge", "Ge", "Ge", "Ge", "Ge", "Ge", "Ge", "Ge", "Ge", "Ge", "Ge", "Ge", "Ge", "Ge", "Ge", "Ge", "Ge", "Ge", "Ge", "Ge", "Ge", "Ge", "Ge", "Ge", "Ge", "Ge", "Ge", "Ge", "Ge", "Ge", "Ge", "Ge", "Ge", "Ge", "Ge", "Ge", "Ge", "Ge", "Ge", "Ge", "Ge", "Ge", "Ge", "Ge", "Ge", "Ge", "Ge", "Ge", "Ge", "Ge", "Y", "Ge", "Y", "Ge", "Ge", "Ge", "C", "C", "C", "C", "Y", "Y", "Y", "Y", "Y", "C", "C", "C", "C", "C", "C", "C", "C", "C", "Y", "Y", "Y", "Y", "Y", "C", "C", "C", "C", "C", "C", "C", "C", "C", "C", "Y", "Y", "Y", "Y", "Y", "C", "C", "C", "C", "C", "C", "C", "C", "C", "C"], "cartesian_positions_angstrom": [[4.311, 5.886, -15.465], [7.526, 7.471, -15.109], [2.739, 1.087, -14.88], [5.908, 2.657, -14.9], [1.106, 4.276, -14.949], [0.294, 1.845, -14.494], [1.938, 6.709, -14.612], [6.665, 5.085, -14.56], [5.119, 0.196, -14.486], [3.554, 3.551, -14.413], [1.168, 4.29, -12.428], [1.77, 6.736, -12.276], [0.327, 1.855, -12.168], [6.766, 5.039, -12.226], [5.166, 0.351, -12.15], [3.474, 3.385, -12.041], [5.876, 2.695, -12.19], [2.753, 1.069, -12.262], [7.537, 7.462, -12.082], [0.905, 4.542, -10.491], [6.271, 2.389, -10.254], [4.706, 5.995, -10.209], [2.5, 0.863, -10.285], [7.551, 7.35, -9.732], [2.432, 6.202, -9.164], [4.652, 0.331, -9.065], [1.91, 3.232, -8.639], [5.9, 4.243, -8.653], [-0.033, 3.997, -7.154], [3.905, 3.957, -7.188], [3.318, 8.025, -6.94], [0.692, 0.075, -7.143], [3.978, 5.983, -5.703], [3.998, 2.01, -5.659], [0.059, 6.092, -5.749], [-0.003, 1.984, -5.694], [6.02, 2.007, -4.257], [6.02, 6.02, -4.257], [2.007, 2.007, -4.257], [2.007, 6.02, -4.257], [6.02, 4.013, -2.838], [6.02, 8.027, -2.838], [2.007, 4.013, -2.838], [2.007, 8.027, -2.838], [0.0, 0.0, -1.419], [0.0, 4.013, -1.419], [4.013, 0.0, -1.419], [4.013, 4.013, -1.419], [0.0, 2.007, 0.0], [0.0, 6.02, 0.0], [4.013, 2.007, 0.0], [4.013, 6.02, 0.0], [2.007, 6.02, 1.419], [2.007, 2.007, 1.419], [6.02, 6.02, 1.419], [6.02, 2.007, 1.419], [2.007, 8.027, 2.838], [2.007, 4.013, 2.838], [6.02, 8.027, 2.838], [6.02, 4.013, 2.838], [4.013, 4.013, 4.257], [4.013, 0.0, 4.257], [8.027, 4.013, 4.257], [8.027, 0.0, 4.257], [4.005, 6.017, 5.681], [4.043, 2.012, 5.659], [7.994, 6.008, 5.7], [8.035, 2.012, 5.696], [2.057, 2.023, 7.074], [1.996, 6.023, 7.097], [6.009, 2.012, 7.123], [5.978, 5.979, 7.15], [1.987, 0.025, 8.485], [5.939, -0.006, 8.525], [2.029, 4.008, 8.524], [5.95, 3.973, 8.635], [7.983, 0.11, 9.859], [0.037, 4.025, 9.934], [3.936, 7.963, 9.983], [3.916, 3.859, 10.148], [0.453, 6.182, 11.184], [4.289, 6.048, 11.52], [7.698, 1.959, 11.483], [3.7, 1.631, 11.707], [5.518, 3.399, 12.772], [6.565, 6.108, 12.726], [1.304, 4.066, 12.825], [1.553, 0.888, 12.95], [3.119, 6.195, 13.783], [6.722, 0.293, 13.883], [1.838, 1.984, 14.673], [0.409, 4.725, 14.935], [5.169, 3.309, 15.062], [3.544, 6.555, 15.65], [5.882, 5.806, 15.706], [4.288, 0.849, 15.616], [1.074, 7.329, 15.668], [7.487, 2.468, 15.803], [2.78, 4.159, 15.869], [6.729, 0.094, 15.853], [1.893, 1.754, 15.989], [0.273, 4.912, 16.22], [5.113, 3.314, 16.368], [4.289, 0.879, 17.991], [1.118, 7.35, 18.03], [5.876, 5.77, 18.114], [7.524, 2.51, 18.129], [2.687, 4.167, 18.174], [5.095, 3.322, 18.793], [1.895, 1.73, 18.562], [6.712, 0.121, 18.402], [3.498, 6.552, 18.686], [0.278, 4.953, 18.727], [4.295, 0.937, 19.281], [1.101, 7.347, 19.321], [5.893, 5.732, 19.403], [2.684, 4.15, 19.464], [7.514, 2.552, 19.416], [5.097, 3.332, 21.323], [1.893, 1.733, 21.115], [6.704, 0.122, 20.896], [3.495, 6.561, 21.175], [0.277, 4.957, 21.279], [5.898, 5.749, 21.856], [2.689, 4.147, 21.852], [7.507, 2.54, 21.824], [4.299, 0.933, 21.706], [1.085, 7.36, 21.745], [5.097, 3.355, 22.613], [1.888, 1.745, 22.406], [6.704, 0.13, 22.191], [3.495, 6.557, 22.468], [0.279, 4.95, 22.57], [5.911, 5.797, 24.311], [2.688, 4.153, 24.243], [7.511, 2.529, 24.236], [4.308, 0.955, 24.116], [1.066, 7.367, 24.166]]}, "structure_relaxed_in_r2scan": {"lattice_angstrom": [[8.027, 0.0, 0.0], [0.0, 8.027, 0.0], [2.366, 2.264, 40.074]], "species": ["Y", "Y", "Y", "Y", "Y", "C", "C", "C", "C", "C", "C", "Y", "Y", "Y", "Y", "Y", "C", "C", "C", "Ge", "Ge", "Ge", "Ge", "Y", "Ge", "Ge", "Ge", "Ge", "Ge", "Ge", "Ge", "Ge", "Ge", "Ge", "Ge", "Ge", "Ge", "Ge", "Ge", "Ge", "Ge", "Ge", "Ge", "Ge", "Ge", "Ge", "Ge", "Ge", "Ge", "Ge", "Ge", "Ge", "Ge", "Ge", "Ge", "Ge", "Ge", "Ge", "Ge", "Ge", "Ge", "Ge", "Ge", "Ge", "Ge", "Ge", "Ge", "Ge", "Ge", "Ge", "Ge", "Ge", "Ge", "Ge", "Ge", "Ge", "Ge", "Ge", "Ge", "Ge", "Ge", "Ge", "Ge", "Ge", "Y", "Ge", "Y", "Ge", "Ge", "Ge", "C", "C", "C", "C", "Y", "Y", "Y", "Y", "Y", "C", "C", "C", "C", "C", "C", "C", "C", "C", "Y", "Y", "Y", "Y", "Y", "C", "C", "C", "C", "C", "C", "C", "C", "C", "C", "Y", "Y", "Y", "Y", "Y", "C", "C", "C", "C", "C", "C", "C", "C", "C", "C"], "cartesian_positions_angstrom": [[4.328, 5.907, -15.528], [7.532, 7.486, -15.197], [2.762, 1.114, -14.916], [5.91, 2.659, -14.996], [1.111, 4.298, -14.987], [0.298, 1.863, -14.532], [1.931, 6.732, -14.652], [6.699, 5.09, -14.645], [5.141, 0.232, -14.52], [3.559, 3.551, -14.442], [1.171, 4.303, -12.462], [1.788, 6.771, -12.308], [0.33, 1.864, -12.202], [6.739, 5.106, -12.313], [5.164, 0.368, -12.189], [3.498, 3.44, -12.074], [5.89, 2.722, -12.19], [2.775, 1.09, -12.282], [7.55, 7.485, -12.107], [0.863, 4.547, -10.555], [6.293, 2.41, -10.264], [4.694, 5.989, -10.242], [2.497, 0.923, -10.314], [7.535, 7.428, -9.764], [2.413, 6.144, -9.17], [4.644, 0.304, -9.074], [1.964, 3.392, -8.618], [5.888, 4.25, -8.65], [-0.033, 4.011, -7.142], [3.964, 3.945, -7.127], [3.298, 8.008, -6.959], [0.684, 0.05, -7.147], [3.979, 5.99, -5.697], [3.998, 1.974, -5.659], [0.056, 6.091, -5.729], [-0.007, 1.966, -5.703], [6.02, 2.007, -4.257], [6.02, 6.02, -4.257], [2.007, 2.007, -4.257], [2.007, 6.02, -4.257], [6.02, 4.013, -2.838], [6.02, 8.027, -2.838], [2.007, 4.013, -2.838], [2.007, 8.027, -2.838], [0.0, 0.0, -1.419], [0.0, 4.013, -1.419], [4.013, 0.0, -1.419], [4.013, 4.013, -1.419], [0.0, 2.007, 0.0], [0.0, 6.02, 0.0], [4.013, 2.007, 0.0], [4.013, 6.02, 0.0], [2.007, 6.02, 1.419], [2.007, 2.007, 1.419], [6.02, 6.02, 1.419], [6.02, 2.007, 1.419], [2.007, 8.027, 2.838], [2.007, 4.013, 2.838], [6.02, 8.027, 2.838], [6.02, 4.013, 2.838], [4.013, 4.013, 4.257], [4.013, 0.0, 4.257], [8.027, 4.013, 4.257], [8.027, 0.0, 4.257], [4.012, 6.022, 5.678], [4.04, 2.014, 5.657], [8.002, 6.007, 5.699], [8.031, 2.019, 5.695], [2.053, 2.039, 7.068], [2.006, 6.022, 7.087], [6.01, 2.038, 7.124], [5.984, 5.994, 7.152], [1.973, 0.034, 8.455], [5.96, 0.018, 8.516], [2.05, 4.023, 8.518], [5.956, 3.998, 8.646], [7.996, 0.118, 9.862], [0.058, 4.066, 9.909], [3.93, 8.017, 9.923], [3.916, 3.898, 10.163], [0.468, 6.207, 11.224], [4.323, 6.114, 11.461], [7.636, 2.035, 11.392], [3.625, 1.592, 11.718], [5.435, 3.359, 12.808], [6.527, 6.106, 12.704], [1.18, 4.054, 12.853], [1.449, 0.962, 12.937], [3.225, 5.963, 13.705], [6.717, 0.319, 13.874], [1.838, 1.944, 14.717], [0.414, 4.743, 14.991], [5.185, 3.307, 15.108], [3.558, 6.535, 15.561], [5.918, 5.791, 15.715], [4.304, 0.827, 15.67], [1.12, 7.306, 15.603], [7.496, 2.458, 15.855], [2.806, 4.145, 15.892], [6.751, 0.07, 15.85], [1.895, 1.737, 16.031], [0.303, 4.888, 16.279], [5.135, 3.304, 16.41], [4.298, 0.842, 18.013], [1.135, 7.318, 17.993], [5.888, 5.754, 18.134], [7.535, 2.494, 18.169], [2.715, 4.15, 18.2], [5.099, 3.283, 18.805], [1.923, 1.722, 18.578], [6.712, 0.109, 18.434], [3.52, 6.542, 18.767], [0.277, 4.928, 18.747], [4.29, 0.925, 19.313], [1.105, 7.327, 19.282], [5.892, 5.697, 19.426], [2.698, 4.13, 19.492], [7.524, 2.552, 19.458], [5.107, 3.337, 21.349], [1.905, 1.731, 21.116], [6.706, 0.111, 20.905], [3.478, 6.547, 21.217], [0.284, 4.952, 21.287], [5.907, 5.745, 21.881], [2.682, 4.152, 21.866], [7.503, 2.526, 21.869], [4.305, 0.909, 21.722], [1.073, 7.371, 21.741], [5.095, 3.327, 22.641], [1.881, 1.733, 22.41], [6.698, 0.12, 22.21], [3.51, 6.562, 22.515], [0.266, 4.956, 22.582], [5.892, 5.778, 24.328], [2.678, 4.145, 24.256], [7.51, 2.517, 24.248], [4.291, 0.953, 24.127], [1.071, 7.348, 24.129]]}}], "notes_on_the_results": {"notes": ["at hole barriers under 0.02 eV the Fermi level is inside r²SCAN's own valence band, whose holes may hold the barrier up", "the search could add or remove atoms at the chemical potentials given, as if from a reservoir, and the interface energy includes what that gained; had the two crystals been their only source, with pure elements left over, the same cells would give 1.00 J/m², or less if those elements reacted in turn"]}, "run_times": ["structure search with the learned potential PET-MAD (138 atoms): 699 s on 16 vCPUs (AMD EPYC).", "r²SCAN relaxation in our DFT code (138 atoms): 231 s on 16 vCPUs (Intel Xeon).", "r²SCAN single point in our DFT code (138 atoms): 1,168 s on 16 vCPUs (Intel Xeon)."]}